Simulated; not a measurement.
{"formula": "Na2ZnGe2Se6", "space_group": "I4/mcm", "property": "relaxed structure and ground state", "method": {"name": "vdW-DF2", "program": "VASP 6.6.1", "in_general": "The crystal is relaxed with density functional theory in VASP, a plane-wave PAW code, using vdW-DF2, a nonlocal van der Waals functional, with spin. DFT starts from a learned potential's guess (PET-MAD or PET-OMat) where that lies near the starting structure, and from the starting structure too where the guess goes far. A few collinear magnetic orders are tried wherever a moment survives, and the relaxation keeps the starting symmetry unless such an order lowers it. All this is at 0 K, for perfectly ordered crystals, without zero-point energy, spin–orbit coupling or a Hubbard U. VASP gives the energies, forces and stresses, and our own optimiser moves the atoms and the cell, with the stress corrected for the finite cutoff."}, "values": {"volume_Å3_per_atom": 29.26, "density_g_per_cm3": 3.77, "formation_energy_eV_per_atom": -0.618, "band_gap_eV": 1.05, "least_direct_gap_eV": 1.09, "magnetic_order": "none"}, "structure": {"cell": {"a": 8.085, "c": 19.693}, "sites": [["Na", "8f", 0, 0, 0.1273], ["Zn", "4b", 0, 0.5, 0.25], ["Ge", "8g", 0, 0.5, 0.0844], ["Se", "8h", 0.163, 0.663, 0], ["Se", "16l", 0.1673, 0.6673, 0.3385]], "relaxed_in": "vdW-DF2", "starting_structure": "a measured one from the Crystallography Open Database", "before_relaxation": {"space_group": "I4/mcm", "cell": {"a": 7.757, "c": 18.734}, "sites": [["Na", "8f", 0, 0, 0.1171], ["Zn", "4b", 0, 0.5, 0.25], ["Ge", "8g", 0, 0.5, 0.0853], ["Se", "8h", 0.1623, 0.6623, 0], ["Se", "16l", 0.1683, 0.6683, 0.3386]]}}, "measured": ["Measured at an unlisted temperature: a = 7.757 Å and c = 18.734 Å (Zhou et al., Dalton Transactions, 2016; COD 7038847). The relaxed volume is 14.2% larger. In the measured cell, the relaxed fractional coordinates put every atom within 0.20 Å of its measured place."], "notes_on_the_results": {"notes": ["Relaxed Na₂ZnGe₂Se₆: space group I4/mcm, 22 atoms in the primitive cell, 29.26 Å³ per atom, 3.77 g/cm³", "Neighbours: Na has 4 Se at 3.09 Å [NaSe₄, all to one side, with angles of 87 and 155°]. Zn has 4 Se at 2.59 Å [ZnSe₄ tetrahedron, angles 95 to 117°]. Ge has 4 Se (2 at 2.44 and 2 at 2.50 Å) [GeSe₄ tetrahedron, angles 97 to 114°]. Se1 has 2 Ge at 2.50 Å (83° apart). Se2 has 1 Ge at 2.44 Å, 1 Zn at 2.59 Å (Ge–Se–Zn 81°) and 2 Na at 3.09 Å. The shortest Zn–Ge distance is 3.26 Å and Ge–Ge 3.33 Å.", "Formation energy: −0.618 eV per atom, from bcc Na (space group Im-3m), hcp Zn (space group P6_3/mmc), Ge (space group Fd-3m) and trigonal Se (space group P3_121).", "Magnetism: no moments survive from a start with parallel spins.", "Band gap (vdW-DF2): 1.05 eV, indirect, from a point near k = (0.25, 0.25, 0) to the zone-boundary point k = (0, 0, 1). The least direct gap is 1.09 eV, at the zone-boundary point k = (0, 0, 1). Here k is in the reciprocal axes of the conventional cell."]}, "run_times": {"this_calculation": ["VASP, vdW-DF2 single point, 2 runs (22 atoms): 66 s (9 k-points, spin-polarised, light settings) and 2.0 min (32 k-points) on 32 vCPUs (Intel Xeon).", "The learned potential PET-OMat, finite-difference Hessian to precondition DFT's relaxation (22 atoms): 12 s on 4 vCPUs (Intel Xeon).", "VASP, vdW-DF2 relaxation (22 atoms, 9 k-points, 4 steps): 2.3 min on 32 vCPUs (AMD EPYC).", "VASP, vdW-DF2 single point with band energies (22 atoms, 16 k-points, bands at 50 k-points): 3.4 min on 32 vCPUs (AMD EPYC).", "Together these used 4.7 vCPU-hours."]}}